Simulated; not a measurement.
{"formula": "HfCrP", "space_group": "Pnma", "property": "dilute substitutional solute", "of": {"solute": "Nb"}, "method": {"name": "r²SCAN supercell, relaxed in a fixed cell and corrected for its strain", "program": "dft", "known_error": "In pure non-magnetic metals, plain r²SCAN missed 22 measured heats of solution by 0.13 eV on average and up to 0.5, 32 changes of volume by 0.6 Å³ and up to 3.8, with transition metals' the worst, and 18 bindings with a vacancy by 0.07 eV and up to 0.2, and all three heats at saturation were 0.3 to 0.7 eV too high; no compound was checked; no magnet was checked in this functional."}, "notes": ["One atom of Nb took the place of one of Hf or Cr or P in an antiferromagnetic supercell of 48 atoms that repeats every 9.7 Å, and the atoms were relaxed in the fixed cell. Each of three unlike sites was calculated.", "The values leave out spin–orbit coupling.", "The remaining notes are on the crystal's structure and ground state.", "r²SCAN puts the magnetic metals Cr, Fe and Co too low in energy beside many of their compounds, so one that has been made can seem unstable, most of all where that element is among its competing phases.", "r²SCAN can give a metal moments that are too large, or that the real one lacks, and can choose the wrong order."], "values": {"replaces": "Hf", "heat_of_solution_from_its_element_eV": -0.97, "chemical_potential_of_the_replaced_atom_for_that_heat_from_its_element_eV": -1.66, "heat_of_solution_at_saturation_eV": 0.1, "change_of_volume_Å3_per_solute_atom": -3.2}, "structure": {"cell": {"a": 6.36, "b": 3.693, "c": 7.58}, "sites": [["Hf", "4c", 0.0289, 0.25, 0.173], ["Cr", "4c", 0.1379, 0.25, 0.5568], ["P", "4c", 0.2665, 0.25, 0.865]], "relaxed_in": "r²SCAN", "starting_structure": "a calculated one from the Materials Cloud three-dimensional crystals database, as copied in the data set Massive Atomic Diversity"}, "ground_state": {"method": "r²SCAN", "program": "dft", "energy_above_hull_meV_per_atom": 11, "magnetic_order": "antiferromagnetic"}, "notes_on_the_results": {"notes": ["Its heat of solution on Hf is −0.97 eV, counted from bcc Nb (space group Im-3m), so dissolving it gives off heat. That is for the growth of the host that favours the solute most, with a chemical potential, counted from the element at 0 K, of −1.66 eV for Hf, in equilibrium with elemental Cr, solid HfP from the Materials Project and solid Cr₂P from the Materials Project. The heat would be 0.26 eV on Cr and 3.20 eV on P, in the growth that favours each. So those differences needn't be site preferences. The Nb prefers the site of Hf to that of Cr by 1.23 eV where the host is grown poorest in Hf or Cr, and the site of Hf to that of Cr by 0.13 eV where it is poorest in P. At saturation the heat on Hf is 0.10 eV, with chemical potentials, counted from the elements at 0 K, of −0.51 eV for Nb and −1.10 eV for Hf, in equilibrium with elemental Cr, solid HfP from the Materials Project and solid NbCrP from the Materials Project. The higher the heat at saturation, the less dissolves.", "With the Nb on Hf, relaxing moves the nearest atoms: 5 P by 0.02 Å inwards; 6 Cr by 0.01 Å inwards. The Nb ends 0.03 Å off the site, and as nearest neighbours has 5 P at 2.62 to 2.78 Å and 6 Cr at 2.94 to 3.00 Å. By the cell's stress and the host's bulk modulus, each atom of Nb would shrink the crystal by 3.2 Å³, or 22% of a mean atom's volume. The Nb itself has next to no moment. The cell has a net moment of 0.21 μB.", "On Cr the Nb would change the volume by +6.3 Å³, has a moment of 0.37 μB, and has 4 P at 2.51 to 2.55 Å, 2 Cr at 2.69 Å and 4 Hf at 2.96 Å. On P it would change the volume by +10.9 Å³, has next to no moment, and has 4 Cr at 2.38 to 2.80 Å and 5 Hf at 2.78 to 2.82 Å.", "No site between the atoms was calculated. Each cell was relaxed again after the Nb had been pushed 0.3 Å off its place, so that no symmetry could hold it. That gained no more than 0.02 eV. A lower form may still have been missed. Zero-point motion and the entropy of vibrations are left out."]}, "run_times": {"this_property": ["Choice of a supercell: 2 s on 16 vCPUs (AMD EPYC).", "r²SCAN single point, 12 runs (spin-polarised): from 37 s (12 atoms, 864 k-points) to 6.8 min (48 atoms, 6×6×6 k-mesh) on 16 vCPUs (AMD EPYC), summing to 26 min.", "r²SCAN relaxation in a fixed cell, 9 runs (48 atoms, 3×3×3 k-mesh, spin-polarised): from 74 s (4 steps) to 4.1 min (6 steps) on 16 vCPUs (AMD EPYC), summing to 18 min.", "Together these used 12 vCPU-hours.", "Its runs, timed or not, include those on the perfect crystal, but not any shared ones behind its elements' energies and its competing phases."]}}